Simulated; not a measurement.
{"formula": "MoS2", "space_group": "R3m", "property": "a dopant's or impurity's charge states, levels and formation energy", "of": {"defect": "interstitial B"}, "series": ["Guests between the atoms in MoS2 (R3m)", "B between the atoms in different crystals"], "results": {"r²SCAN+rVV10": {"method": {"name": "r²SCAN+rVV10 supercell at one k-point, searched from several starting structures in PBEsol, corrected for its size, and set against HSE06's band edges, with the energies of the states that are stable or nearly so from a larger supercell of 96 atoms at four k-points", "program": "VASP 6.6.1 for the supercells and the alignment of the band edges, and our DFT code for the host's permittivities, gap in HSE06 and competing phases, with our own scripts for the search, the relaxations and the size correction", "known_error": "As it's run here, against 10 measured levels of interstitials (all in Si or Ge), this method was 0.08 eV off on average, or 7% of the gap (18% at worst), where guessing mid-gap is 27% off. Any that it didn't find in the gap (2) count as at its edge. That passed our mark. The tests of the method as it's run here weren't blind: the calculation, and our rules for which values count, were refined after results on those cases had been seen, though nothing was fitted to them. Formation energies were checked only for 8 interstitial 3d metals in Si, and were 0.43 eV (16%) from measured ones on average, and mostly too low.", "formation_energies": "They are VASP's, all shifted by under 0.01 eV, which is our DFT code's difference from it on single points at a charge of +1, each with its own elements. That is because VASP's PAW files here are lighter."}, "values": {"host_band_gap_in_HSE06_eV": 1.43, "stable_charges": [1, -1, -2], "further_charges_may_be_stable": true, "transition_levels": [{"charges": "+1/-1", "above_valence_band_eV": 0.72, "below_conduction_band_eV": 0.71}, {"charges": "-1/-2", "above_valence_band_eV": 1.26, "below_conduction_band_eV": 0.16}], "formation_energy_with_fermi_level_at_valence_band_top_eV": {"+3": 3.0, "+2": 2.93, "+1": 2.91, "0": 3.65, "-1": 4.35, "-2": 5.61, "-3": 7.26}, "formation_energy_with_fermi_level_in_mid_gap_eV": 3.63, "growth_for_these_energies": {"favours_the_defect": "most", "chemical_potentials_from_elements_at_0_K_eV": {"B": -0.2}, "in_equilibrium_with": ["solid B₆S from our own calculations", "solid MoB₂ from the Materials Project"]}, "unpaired_electrons": {"+1": 0, "-1": 0, "-2": 1}, "capture_of_a_carrier": {"check_of_the_relaxation_energy": {"method": "r²SCAN+rVV10 in VASP, on its own structures, corrected for each cell's size", "in_the_first_supercell_at_one_k_point_eV": 0.05, "in_96_atoms_with_four_k_points_eV": 0.03}, "charge_before": 0, "captures": "electron", "zero_phonon_line_eV": 0.73, "relaxation_energy_eV": 0.05, "mean_phonon_energy_meV": null, "huang_rhys_factor": null, "classical_barrier_to_nonradiative_capture_eV": null, "emission_peak_if_radiative_eV": 0.69, "emission_width_at_300_K_eV": 0.12}}, "bader_charges": {"method": "Bader's partition of r²SCAN+rVV10's density in our DFT code, on VASP's structures and spins, in units of e. They are usually much smaller than formal charges.", "by_the_cell's_charge": {"+1": {"guest": 1.17, "nearest_neighbours": [{"element": "Mo", "count": 1, "mean_charge": 1.22, "in_the_perfect_crystal": 1.33}, {"element": "S", "count": 3, "mean_charge": -0.86, "in_the_perfect_crystal": -0.66}]}, "−1": {"guest": 0.38, "nearest_neighbours": [{"element": "S", "count": 1, "mean_charge": -0.89, "in_the_perfect_crystal": -0.66}]}, "−2": {"guest": 0.29, "nearest_neighbours": [{"element": "S", "count": 1, "mean_charge": -0.9, "in_the_perfect_crystal": -0.66}]}}}, "second_code": {"method": "Our DFT code repeated the stable states in r²SCAN+rVV10 as single points on VASP's structures and spins, with its own PAW files and its own energies of the elements. It then searched each for a lower electronic state, with the spin free and the atoms held. The structures, the band edges, any change in a larger supercell and any hydrogen-like estimate are taken from the first calculation, so those aren't checked.", "levels_above_valence_band": {"(+1/−1)": {"VASP_eV": 0.72, "dft_eV": 0.71, "difference_as_percent_of_the_gap": -0.3}, "(−1/−2)": {"VASP_eV": 1.26, "dft_eV": 1.24, "difference_as_percent_of_the_gap": -1.5}}, "formation_energy_from_the_elements_in_mid_gap": {"VASP_eV": 3.42, "dft_eV": 3.42, "difference_as_percent": 0.0}, "search_by_charge": {"+1": "It found no state more than 0.05 eV lower.", "−1": "It found no state more than 0.05 eV lower.", "−2": "It found no state more than 0.05 eV lower."}}, "g0w0": {"method": "Our DFT code ran G₀W₀ from r²SCAN, without spin–orbit coupling, on the host's own cell, with a k-mesh of 9×9×4, and on the defect's closed shells, with the supercell's 48 sites and one k-point. A closed shell's quasiparticle gives the level with the atoms held, and our own code corrects that for the cell's size, taking its charge as a point. It also adds the change that treating the layers as dielectric slabs makes to r²SCAN+rVV10's level in that cell. VASP's energy of the relaxation that follows is added where an electron leaves, and subtracted where one arrives. A level that takes several electrons at once is the mean of its steps. These levels weren't converged in the cell's size or checked against measurements, and a d or f level can depend strongly on the functional from which G₀W₀ starts.", "host's_gap_eV": 1.37, "levels": {"(+1/−1)": {"r²SCAN+rVV10's_level_as_percent_of_HSE06's_gap": 50, "G₀W₀'s_level_above_its_valence_band_eV": 0.65, "as_percent_of_its_gap": 47, "steps": [{"from_charge": 1, "to_charge": 0, "G₀W₀'s_level_with_the_atoms_held_eV": 0.87, "r²SCAN+rVV10's_relaxation_energy_eV": 0.15, "change_in_a_larger_supercell_eV": -0.07}, {"from_charge": -1, "to_charge": 0, "G₀W₀'s_level_with_the_atoms_held_eV": 0.58, "r²SCAN+rVV10's_relaxation_energy_eV": 0.06, "change_in_a_larger_supercell_eV": 0.02}]}}}}, "HSE06": {"method": {"name": "HSE06 supercell at one k-point, with the atoms relaxed from where r²SCAN+rVV10 left them after a search in PBEsol, and corrected for its size, with r²SCAN+rVV10's changes of energy in a larger supercell of 96 atoms at four k-points", "program": "Our DFT code, after the semilocal runs in VASP 6.6.1, with our own scripts for the search, the relaxations and the size correction", "known_error": "As it's run here, against 9 measured levels of interstitials (all in Si or Ge), this method was 0.13 eV off on average, or 12% of the gap (28% at worst), where guessing mid-gap is 26% off. Any that it didn't find in the gap (2) count as at its edge. That missed our pass mark, since it lacked over a fifth of the levels. It gave no value for 1 more. The tests of the method as it's run here weren't blind: the calculation, and our rules for which values count, were refined after results on those cases had been seen, though nothing was fitted to them."}, "values": {"host_band_gap_eV": 1.3, "stable_charges": [1, 0, -1, -2], "transition_levels": [{"charges": "+1/0", "above_valence_band_eV": 0.5, "below_conduction_band_eV": 0.79}, {"charges": "0/-1", "above_valence_band_eV": 0.54, "below_conduction_band_eV": 0.76}, {"charges": "-1/-2", "above_valence_band_eV": 1.28, "below_conduction_band_eV": 0.02}], "capture_of_a_carrier": {"check_of_the_relaxation_energy": {"method": "r²SCAN+rVV10 in VASP, on its own structures, corrected for each cell's size", "in_the_first_supercell_at_one_k_point_eV": 0.05, "in_96_atoms_with_four_k_points_eV": 0.03}, "charge_before": 0, "captures": "electron", "zero_phonon_line_eV": 0.76, "relaxation_energy_eV": 0.05, "mean_phonon_energy_meV": null, "huang_rhys_factor": null, "classical_barrier_to_nonradiative_capture_eV": null, "emission_peak_if_radiative_eV": 0.71, "emission_width_at_300_K_eV": 0.11}}}, "DD-RSH-CAM": {"method": {"name": "DD-RSH-CAM supercell at one k-point, with the atoms relaxed from where r²SCAN+rVV10 left them after a search in PBEsol, and corrected for its size, with r²SCAN+rVV10's changes of energy in a larger supercell of 96 atoms at four k-points", "program": "Our DFT code, after the semilocal runs in VASP 6.6.1, with our own scripts for the search, the relaxations and the size correction", "known_error": "As it's run here, against 9 measured levels of interstitials (all in Si or Ge), this method was 0.23 eV off on average, or 20% of the gap (54% at worst), and mostly too high, where guessing mid-gap is 26% off. Any that it didn't find in the gap (2) count as at its edge. That missed our pass mark, since it lacked over a fifth of the levels. It gave no value for 1 more. The tests of the method as it's run here weren't blind: the calculation, and our rules for which values count, were refined after results on those cases had been seen, though nothing was fitted to them."}, "values": {"host_band_gap_eV": 1.32, "stable_charges": [1, 0, -1, -2], "transition_levels": [{"charges": "+1/0", "above_valence_band_eV": 0.51, "below_conduction_band_eV": 0.81}, {"charges": "0/-1", "above_valence_band_eV": 0.56, "below_conduction_band_eV": 0.77}, {"charges": "-1/-2", "above_valence_band_eV": 1.26, "below_conduction_band_eV": 0.07}], "capture_of_a_carrier": {"check_of_the_relaxation_energy": {"method": "r²SCAN+rVV10 in VASP, on its own structures, corrected for each cell's size", "in_the_first_supercell_at_one_k_point_eV": 0.05, "in_96_atoms_with_four_k_points_eV": 0.03}, "charge_before": 0, "captures": "electron", "zero_phonon_line_eV": 0.77, "relaxation_energy_eV": 0.05, "mean_phonon_energy_meV": null, "huang_rhys_factor": null, "classical_barrier_to_nonradiative_capture_eV": null, "emission_peak_if_radiative_eV": 0.72, "emission_width_at_300_K_eV": 0.12}}}}, "agreement": "The functionals r²SCAN+rVV10, HSE06 and DD-RSH-CAM agree that this defect can turn positive (a donor level) or negative (an acceptor level), but not on its charges: in r²SCAN+rVV10 it is stable at a charge of +1, −1 and −2; in HSE06 and DD-RSH-CAM at +1, 0, −1 and −2. A level counts here however deep it is, and needn't dope the crystal. Further charges may be stable in r²SCAN+rVV10. Of the levels that can be compared, (−1/−2) differs most: r²SCAN+rVV10, HSE06 and DD-RSH-CAM put it 88%, 98% and 95% of the way up their gaps, and differ by 10% of the gap. These results aren't independent: the hybrids start from r²SCAN+rVV10's structures and spins, or from each other's, and try no other charge, and r²SCAN+rVV10 takes HSE06's band edges.", "formation_energy_from_the_elements_in_mid_gap": {"about": "The guest comes from its element at 0 K, and any atom that it replaces returns to its own, so no compound limits their chemical potentials. The Fermi level is in the middle of HSE06's gap, and each method has its own lowest charge there. The elements have r²SCAN's structures and magnetic orders in each method, but for weak moments and moves worth under 0.05 eV, and any change that r²SCAN found in a larger supercell is added in each. Unless it's noted otherwise, the r²SCAN and rev-vdW-DF2 values are VASP's, shifted by our DFT code's difference from it on single points in r²SCAN. The HSE06 value comes from the same code and supercells as its levels, with no dispersion forces. The rev-vdW-DF2 value comes from single points in VASP on r²SCAN's structures and spins, at each charge within 0.5 eV of the lowest in r²SCAN. HSE06's and rev-vdW-DF2's formation energies haven't been checked against measurements. The charge in mid-gap is +1 in r²SCAN+rVV10, −1 in HSE06, −1 in rev-vdW-DF2.", "r²SCAN+rVV10": {"program": "VASP, shifted towards our DFT code", "charge": 1, "energy_eV": 3.42}, "HSE06": {"program": "our DFT code", "charge": -1, "energy_eV": 3.43, "by_charge_with_fermi_level_at_valence_band_top_eV": {"+1": 3.03, "0": 3.54, "−1": 4.08, "−2": 5.36}}, "rev-vdW-DF2": {"program": "VASP, shifted towards our DFT code", "charge": -1, "energy_eV": 3.2}, "agreement": {"on_the_sign": "they agree", "spread_eV": 0.23, "spread_as_percent_of_the_mean_size": 7}}, "explaining_quantities": {"about": "These are for the first supercell, and the charges that came out stable, except those whose energy is only an estimate. Each functional relaxes from the last one's structure, and stops once it's predicted to gain under 8 meV more (16 in r²SCAN, after its first step), so distances may be a few hundredths of an Å off its own minimum, or still the last one's. One k-point can split bonds that should be equal, by as much as 6% for a soft centre in a narrow gap, and so a splitting of that size doesn't show a real distortion. A guest's move off its site may be false too. Orbitals are Kohn–Sham ones at the supercell's one k-point, which misses the band edges, and count from that functional's own valence-band top with no correction for the cell's charge, so they aren't transition levels. The nearest atoms needn't all be bonded.", "host_band_edges_on_r²SCAN+rVV10's_structure_with_the_mean_potentials_aligned": {"r²SCAN+rVV10": {"valence_band_top_eV": 0.0, "conduction_band_bottom_eV": 1.03}, "HSE06": {"valence_band_top_eV": -0.29, "conduction_band_bottom_eV": 1.14}}, "host_static_permittivity_in_r²SCAN_principal_values": [5.9, 14.9, 14.9], "r²SCAN+rVV10": {"moments_and_shares": "within VASP's atomic spheres", "by_charge": {"+1": {"no_atom_moved_in_this_functional": true, "nearest_atoms_Å": {"S": [1.87, 1.88, 1.88], "Mo": [2.17]}, "largest_move_of_a_host_atom_Å": 0.11, "the_cell's_moment_μB": 0, "highest_filled_orbital": {"eV": -0.03, "percent_on_the_guest": 15}, "lowest_empty_orbital": {"eV": 0.84, "percent_on_the_guest": 3}}, "-1": {"no_atom_moved_in_this_functional": true, "nearest_atoms_Å": {"S": [1.73], "Mo": [2.16, 2.16, 2.35]}, "largest_move_of_a_host_atom_Å": 1.22, "the_cell's_moment_μB": 0, "highest_filled_orbital": {"eV": 0.19, "percent_on_the_guest": 4}, "lowest_empty_orbital": {"eV": 1.13, "percent_on_the_guest": 1}}, "-2": {"nearest_atoms_Å": {"S": [1.71], "Mo": [2.17, 2.2, 2.27]}, "largest_move_of_a_host_atom_Å": 1.23, "the_cell's_moment_μB": 1, "moment_on_the_guest_μB": 0.0, "highest_filled_orbital": {"eV": 0.3, "percent_on_the_guest": 3}, "lowest_empty_orbital": {"eV": 0.78, "percent_on_the_guest": 2}}}}, "HSE06": {"moments_and_shares": "Hirshfeld's and Voronoi's, in our DFT code", "by_charge": {"+1": {"nearest_atoms_Å": {"S": [1.86, 1.87, 1.87], "Mo": [2.12]}, "largest_move_of_a_host_atom_Å": 0.11, "the_cell's_moment_μB": 0, "highest_filled_orbital": {"eV": 0.0, "percent_on_the_guest": 18}, "lowest_empty_orbital": {"eV": 1.3, "percent_on_the_guest": 3}}, "0": {"nearest_atoms_Å": {"S": [1.68], "Mo": [2.17, 2.16, 2.38]}, "largest_move_of_a_host_atom_Å": 1.24, "the_cell's_moment_μB": 1, "moment_on_the_guest_μB": 0.04, "highest_filled_orbital": {"eV": -0.43, "percent_on_the_guest": 9}, "lowest_empty_orbital": {"eV": 0.65, "percent_on_the_guest": 8}}, "-1": {"nearest_atoms_Å": {"S": [1.71], "Mo": [2.15, 2.15, 2.36]}, "largest_move_of_a_host_atom_Å": 1.2, "the_cell's_moment_μB": 0, "highest_filled_orbital": {"eV": 0.1, "percent_on_the_guest": 8}, "lowest_empty_orbital": {"eV": 1.51, "percent_on_the_guest": 2}}, "-2": {"no_atom_moved_in_this_functional": true, "nearest_atoms_Å": {"S": [1.69], "Mo": [2.17, 2.2, 2.27]}, "largest_move_of_a_host_atom_Å": 1.23, "the_cell's_moment_μB": 1, "moment_on_the_guest_μB": 0.01, "highest_filled_orbital": {"eV": 0.22, "percent_on_the_guest": 7}, "lowest_empty_orbital": {"eV": 1.26, "percent_on_the_guest": 5}}}}, "DD-RSH-CAM": {"moments_and_shares": "Hirshfeld's and Voronoi's, in our DFT code", "by_charge": {"+1": {"no_atom_moved_in_this_functional": true, "nearest_atoms_Å": {"S": [1.88, 1.88, 1.89], "Mo": [2.17]}, "largest_move_of_a_host_atom_Å": 0.11, "the_cell's_moment_μB": 0, "highest_filled_orbital": {"eV": 0.0, "percent_on_the_guest": 19}, "lowest_empty_orbital": {"eV": 1.31, "percent_on_the_guest": 3}}, "0": {"no_atom_moved_in_this_functional": true, "nearest_atoms_Å": {"S": [1.69], "Mo": [2.17, 2.17, 2.37]}, "largest_move_of_a_host_atom_Å": 1.26, "the_cell's_moment_μB": 1, "moment_on_the_guest_μB": 0.04, "highest_filled_orbital": {"eV": -0.38, "percent_on_the_guest": 9}, "lowest_empty_orbital": {"eV": 0.67, "percent_on_the_guest": 8}}, "-1": {"nearest_atoms_Å": {"S": [1.71], "Mo": [2.15, 2.15, 2.36]}, "largest_move_of_a_host_atom_Å": 1.2, "the_cell's_moment_μB": 0, "highest_filled_orbital": {"eV": 0.12, "percent_on_the_guest": 8}, "lowest_empty_orbital": {"eV": 1.53, "percent_on_the_guest": 2}}, "-2": {"nearest_atoms_Å": {"S": [1.7], "Mo": [2.17, 2.19, 2.28]}, "largest_move_of_a_host_atom_Å": 1.23, "the_cell's_moment_μB": 1, "moment_on_the_guest_μB": 0.01, "highest_filled_orbital": {"eV": 0.24, "percent_on_the_guest": 7}, "lowest_empty_orbital": {"eV": 1.24, "percent_on_the_guest": 5}}}}}, "structure": {"host": {"relaxed_in": "r²SCAN+rVV10", "relaxed_by": "our DFT code", "cell": {"a": 3.175, "c": 18.585}, "sites": [["Mo", "3a", 0, 0, 0], ["S", "3a", 0, 0, 0.2497], ["S", "3a", 0, 0, 0.417]], "starting_structure": "a measured one from the Crystallography Open Database"}, "defect_in_r²SCAN+rVV10": {"supercell_vectors_Å": [[6.351, -3.667, -6.195], [0.0, 7.333, -6.195], [6.351, 3.667, 6.195]], "the_16_nearest_atoms_from_the_guest_by_charge_Å": {"+1": [["S", 0.0, 1.83, 0.4], ["S", -1.58, -0.92, 0.41], ["S", 1.59, -0.92, 0.41], ["Mo", 0.01, 0.0, 2.17], ["S", -1.59, 0.92, -2.57], ["S", 1.6, 0.91, -2.56], ["S", 0.01, -1.84, -2.57], ["S", -3.2, 1.85, 0.5], ["S", 0.0, -3.7, 0.5], ["S", 3.2, 1.85, 0.5], ["Mo", -1.6, 2.73, 2.07], ["Mo", -3.16, 0.03, 2.07], ["Mo", 1.61, 2.73, 2.07], ["Mo", -1.55, -2.76, 2.08], ["Mo", 3.17, 0.03, 2.07], ["Mo", 1.56, -2.76, 2.08]], "-1": [["S", -0.01, -1.11, -1.32], ["Mo", 1.61, 0.69, 1.25], ["Mo", -1.61, 0.69, 1.25], ["Mo", 0.0, -2.1, 1.07], ["S", 0.0, -0.3, 2.73], ["S", -1.54, 2.43, -0.41], ["S", 1.55, 2.43, -0.41], ["S", -3.09, -0.26, -0.4], ["S", 3.09, -0.26, -0.4], ["S", -1.64, -3.07, -0.42], ["S", 1.64, -3.07, -0.42], ["Mo", 0.0, 3.42, 1.14], ["S", 0.0, 1.54, -3.54], ["Mo", -3.18, -2.11, 1.12], ["Mo", 3.19, -2.1, 1.12], ["S", 1.6, 2.57, 2.73]], "-2": [["S", 0.31, 0.14, 1.68], ["Mo", -1.49, 0.97, -1.24], ["Mo", 0.12, -1.81, -1.24], ["Mo", 1.69, 0.95, -1.18], ["S", 0.12, 0.05, -2.78], ["S", -2.99, 0.09, 0.44], ["S", -1.39, -2.67, 0.44], ["S", -1.47, 2.71, 0.43], ["S", 1.64, -2.66, 0.43], ["S", 1.69, 2.74, 0.45], ["S", 3.24, 0.06, 0.44], ["Mo", -3.03, -1.78, -1.03], ["Mo", 0.11, 3.7, -1.05], ["Mo", 3.27, -1.79, -1.06], ["S", -1.47, 0.96, 3.64], ["S", 0.11, -1.79, 3.64]]}}}, "notes": {"on all the methods": ["Charges from +3 to −3 were calculated, in a supercell of 48 atoms whose images lie 9.6 Å apart. There, at one mean-value k-point, away from Γ, VASP relaxed 165 defect structures with PBEsol, and then, with r²SCAN+rVV10, the best at each charge that the defect held. A relaxation stops, often at its first step in the second functional, once it is predicted to gain under 4 meV more in the first or 8 meV in the second (16 after its first step), and that gain is counted. One that runs out of steps may have up to 50 meV left. The size correction (after Kumagai and Oba) uses a static permittivity of 5.9 to 14.9 by axis. That correction takes the crystal as uniform, and served for the search's comparisons of sites, structures and spins in PBEsol and r²SCAN+rVV10, and for relaxation energies. For the formation energies and levels it was then replaced, in each functional and supercell, by a like correction for a Gaussian charge in a stack of dielectric slabs, one for each layer, with 0.7 Å of vacuum between them and the same overall permittivities. That includes a dipole across the nearest gap between layers, whose size was matched to the far atoms' potentials. None of the tests against measurements used the slabs. Of the structures in PBEsol, 84 began from random places, at charges of +3, +2, +1, 0, −1, −2 and −3, and seven of these came to no usable end. Where PBEsol left other forms near the best there, the lowest few were relaxed in r²SCAN+rVV10 too. Last, 13 in PBEsol began from the best structure of a nearby charge. That stage, with its finds carried to nearby charges, lowered the first supercell's own state by 0.10 eV at −2. Since the first supercell's size can decide between close structures, five more of them, at charges of +2, +1, 0 and −1, were relaxed in r²SCAN+rVV10 in a larger one too. No clearly lower state came of that.", "Each layer's mean position in its plane was held, since in a supercell one defect can make whole layers slide, as it couldn't in a large crystal. That near the conduction-band bottom, and at so high a charge, (−1/−2) may not lie in the gap at all, given the error of the correction for the cell's size.", "Only its likeliest places and some random ones were calculated, so a lower one may have been missed.", "A guest that takes a host atom's site, and leaves that atom between the others, can count as this defect too, but the search often misses such forms. The values aren't compared with those of the two as separate defects, which may cost less.", "Only the nearest neighbours are listed, so longer bonds may be left out.", "Every value leaves out spin–orbit coupling, which in r²SCAN+rVV10 narrows the host's gap by 0.03 eV (3%).", "The host was relaxed with its symmetry kept. On a coarser k-mesh that both codes took, VASP's gap with the supercell's PAW files differs from our DFT code's in HSE06 by +0.014 eV (+1.0%), and in DD-RSH-CAM by +0.005 eV (+0.4%).", "DD-RSH-CAM's share of exact exchange comes from the electronic permittivity in r²SCAN, and wasn't made self-consistent. Fitted to the screening in the random-phase approximation on r²SCAN's bands, its inverse range is 1.39 Å⁻¹.", "The search can still miss a lower structure. In 91 settled defects of a random sample, twelve further random starting structures at each charge that they held lowered the least energy at some Fermi level by over 0.1 eV in 11, in r²SCAN's first supercell. The median of those falls was 0.4 eV (17% of the gap), and the largest 1.9 eV. Counting unstable charges too, 27 of 424 states fell by over 0.1 eV. This record's values include no such further random structures.", "At a charge of −2, the stage with random starts replaced the search's earlier state, for a gain of under 0.5 eV. That earlier state didn't go on to any larger supercell or hybrid, where it could be the lower. ", "To scale any error here, 0.1 eV is 7% of this crystal's gap in HSE06. The tests and other runs of ours that the methods' notes cite mostly used earlier builds of the programs."], "on r²SCAN+rVV10": ["Aligned by the mean electrostatic potential, HSE06's valence-band top lies 0.29 eV below r²SCAN+rVV10's, and its conduction-band bottom 0.11 eV above r²SCAN+rVV10's, whose gap is 1.03 eV with the supercell's settings. Unless it is said below, a deep level stays put while those edges move, so its depth changes by that edge's shift.", "With r²SCAN+rVV10, VASP also relaxed the states that are stable or nearly so in a larger supercell, of 96 atoms whose images lie 12.7 Å apart, and corrected them likewise. That changed their energies by +0.03 eV at +3, −0.01 eV at +2, +0.02 eV at +1, −0.05 eV at 0, −0.03 eV at −1, −0.09 eV at −2 and −0.09 eV at −3. In that cell they and the perfect crystal were last relaxed with four k-points in place of one, which by itself changed their energies by up to 0.03 eV. The results include those changes, while the structures and the relaxation that follows a capture are the first cell's. Any other charge takes the change of the nearest one that was repeated. Counting from the valence-band top, the first cell alone gave (+1/−1) at 0.74 eV; (−1/−2) at 1.33 eV.", "The level (+1/−1) takes more than one electron at once, but there the charge 0 lies 0.02 eV higher, so near that a negative U isn't shown.", "At a charge of +1, it has 3 S at 1.88 Å and 1 Mo at 2.17 Å. At a charge of −1, it has 1 S at 1.73 Å, and one S atom has moved 1.2 Å away from it. At a charge of −2, with one unpaired electron and 72% of the atoms' spin on one Mo and one S, it has 1 S at 1.71 Å, and one S atom has moved 1.2 Å away from it.", "At a charge of +3 it or the atoms near it can rearrange, but the best such structure that was found misses being stable by 0.08 eV where it comes nearest: it has 4 S at 1.98 to 2.00 Å.", "From its element at 0 K, whatever else that would form, it costs 0.20 eV less.", "At a charge of 0 the defect can capture an electron from the conduction-band bottom, which frees 0.73 eV. The atoms then move, by 1.1 amu^½ Å in mass-weighted distance, and give 0.05 eV to phonons, so the emission peaks at 0.69 eV. They relax too little within the cell for the phonons' energy to be told from noise, but by a classical estimate the band is 0.12 eV wide at half its height at 300 K. As it came, that energy is 34 meV, for a Huang–Rhys factor of 1.4, which is only for information. The two states' parabolas cross 2.6 eV up, which is the classical barrier to capture without light. Any error in HSE06's gap passes into these energies. This capture is at the level (0/−1), 0.69 eV above the valence-band top and 0.73 eV below the conduction-band bottom. That isn't among the levels above, since the state at a charge of 0 misses being stable by 0.02 eV where it comes nearest. In that state, with one unpaired electron and 66% of the atoms' spin on one S and two Mo, it has 1 S at 1.70 Å, and one S atom has moved 1.3 Å away from it. With so little relaxation the barrier can't be told from noise either. In our tests of an earlier version of this method in GaN, emission peaks were 0.15 to 0.9 eV too low, or 4 to 26% of its gap.", "The size correction reaches 1.7 eV in the first supercell, so the energy at a charge of +3 is less sure.", "The chemical potentials rest on energies at 0 K in r²SCAN+rVV10, by our DFT code, of the elements, the host and any competing phases, each relaxed within its symmetry and searched for lower magnetic states in small cells. Those phases were picked from lists of known and predicted crystals by earlier calculations and learned potentials' estimates, so one may have been missed. Unmeasured cells that seem to be only the host with a little of the guest weren't counted.", "The potentials depend on a compound of which our lists have no measured structure. If it isn't really so stable, the defect would usually cost less."], "on HSE06": ["Our DFT code then relaxed the perfect cell and seven of the defect's structures in HSE06, on the same lattice but without dispersion forces. The perfect cell's atoms moved by up to 0.02 Å, which gained 0.12 eV, and the defect's structures were given the same moves beforehand. The valence-band top and the gap of 1.30 eV are HSE06's by our DFT code for the crystal's own cell, whose atoms were relaxed likewise, but on a k-mesh and with its symmetry kept. That narrowed the gap by 0.13 eV.", "At each structure's end our DFT code searched for a lower electronic state, with the net spin free. The atoms were held in that search, so it can miss a state that is lower only once they have moved. For the states that count it found none more than 0.03 eV lower.", "With r²SCAN+rVV10, VASP also relaxed the states that are stable or nearly so in a larger supercell, of 96 atoms whose images lie 12.7 Å apart, and corrected them likewise. That changed their energies by +0.03 eV at +3, −0.01 eV at +2, +0.02 eV at +1, −0.05 eV at 0, −0.03 eV at −1, −0.09 eV at −2 and −0.09 eV at −3. In that cell they and the perfect crystal were last relaxed with four k-points in place of one, which by itself changed their energies by up to 0.03 eV. HSE06 wasn't run in that cell, and its energies at those charges are given the same changes. Any other charge takes the change of the nearest one that was repeated.", "As the Fermi level rises through the gap, the defect's charge goes from +1 to 0, then −1, then −2. (+1/0) lies 0.50 eV above the valence-band top and 0.79 eV below the conduction-band bottom. (0/−1) lies 0.54 eV above the valence-band top and 0.76 eV below the conduction-band bottom. (−1/−2) lies 1.28 eV above the valence-band top and 0.02 eV below the conduction-band bottom.", "Counting from the valence-band top, the study from r²SCAN+rVV10's energies, in HSE06's gap of 1.43 eV on r²SCAN's structure, has (+1/−1) at 0.72 eV; (−1/−2) at 1.26 eV.", "At a charge of +1, it has 3 S at 1.87 Å and 1 Mo at 2.12 Å. At a charge of 0, with one unpaired electron and 64% of the atoms' spin on one S and two Mo, it has 1 S at 1.68 Å, and one S atom has moved 1.2 Å away from it. At a charge of −1, it has 1 S at 1.71 Å, and one S atom has moved 1.2 Å away from it. At a charge of −2, with one unpaired electron and 67% of the atoms' spin on one Mo and one S, it has 1 S at 1.69 Å, and one S atom has moved 1.2 Å away from it.", "At a charge of +3 it can rearrange, but the best such structure that was found misses being stable by 0.16 eV where it comes nearest: it has 4 S at 1.98 to 2.02 Å.", "The defect's own relaxation in HSE06 gained 0.00 eV at +3, 0.01 eV at +2, 0.02 eV at +1, 0.01 eV at 0, 0.01 eV at −1, 0.00 eV at −2 and 0.00 eV at −3.", "At a charge of 0 the defect can capture an electron from the conduction-band bottom, which frees 0.76 eV. The atoms then move, by 1.0 amu^½ Å in mass-weighted distance, and give 0.05 eV to phonons, so the emission peaks at 0.71 eV. They relax too little within the cell for the phonons' energy to be told from noise, but by a classical estimate the band is 0.11 eV wide at half its height at 300 K. As it came, that energy is 60 meV, for a Huang–Rhys factor of 0.8, which is only for information. The two states' parabolas cross 2.7 eV up, which is the classical barrier to capture without light. Any error in HSE06's gap passes into these energies. With so little relaxation the barrier can't be told from noise either. This hybrid's light, as it's calculated here, wasn't checked against measurement.", "The charge 0 is stable by only 0.02 eV, which is within this method's error, so it may not be stable at all.", "The search can miss holes that are trapped on separate anions, and the hybrid was given a further start for them only where its notes say so, on one choice of atoms. So a state with several holes may lie lower than any here, by some tenths of an eV or more, which would move or add levels on the valence band's side."], "on DD-RSH-CAM": ["Our DFT code then relaxed the perfect cell and seven of the defect's structures in DD-RSH-CAM, on the same lattice but without dispersion forces. The perfect cell's atoms moved by up to 0.02 Å, which gained 0.13 eV, and the defect's structures were given the same moves beforehand. The valence-band top and the gap of 1.32 eV are DD-RSH-CAM's by our DFT code for the crystal's own cell, whose atoms were relaxed likewise, but on a k-mesh and with its symmetry kept. That narrowed the gap by 0.13 eV. DD-RSH-CAM's share of exact exchange falls from 100% at short range to 8% at long range, which is the inverse of the crystal's electronic permittivity, and is half way between at 0.3 Å. Where a band edge is made of d levels whose shell isn't full, DD-RSH-CAM's gap can be far too wide: by 1 to 3 eV in the monoxides from MnO to NiO (Liu et al., 2020, J. Phys.: Condens. Matter 32, 015502). In our tests it is 0.7 eV too wide in TiO₂, whose shell is empty, and in LiCoO₂, whose cobalt has no moment, it is 6.5 eV where HSE06 gives 4.2.", "At each structure's end our DFT code searched for a lower electronic state, with the net spin free. The atoms were held in that search, so it can miss a state that is lower only once they have moved. For the states that count it found none more than 0.03 eV lower.", "With r²SCAN+rVV10, VASP also relaxed the states that are stable or nearly so in a larger supercell, of 96 atoms whose images lie 12.7 Å apart, and corrected them likewise. That changed their energies by +0.03 eV at +3, −0.01 eV at +2, +0.02 eV at +1, −0.05 eV at 0, −0.03 eV at −1, −0.09 eV at −2 and −0.09 eV at −3. In that cell they and the perfect crystal were last relaxed with four k-points in place of one, which by itself changed their energies by up to 0.03 eV. DD-RSH-CAM wasn't run in that cell, and its energies at those charges are given the same changes. Any other charge takes the change of the nearest one that was repeated.", "As the Fermi level rises through the gap, the defect's charge goes from +1 to 0, then −1, then −2. (+1/0) lies 0.51 eV above the valence-band top and 0.81 eV below the conduction-band bottom. (0/−1) lies 0.56 eV above the valence-band top and 0.77 eV below the conduction-band bottom. (−1/−2) lies 1.26 eV above the valence-band top and 0.07 eV below the conduction-band bottom.", "Counting from the valence-band top, the study from r²SCAN+rVV10's energies, in HSE06's gap of 1.4 eV, has (+1/−1) at 0.72 eV; (−1/−2) at 1.26 eV. That puts (+1/−1) 0.71 eV and (−1/−2) 0.16 eV below HSE06's conduction-band bottom.", "At a charge of +1, it has 3 S at 1.88 Å and 1 Mo at 2.17 Å. At a charge of 0, with one unpaired electron and 62% of the atoms' spin on one S and two Mo, it has 1 S at 1.69 Å, and one S atom has moved 1.3 Å away from it. At a charge of −1, it has 1 S at 1.71 Å, and one S atom has moved 1.2 Å away from it. At a charge of −2, with one unpaired electron and 66% of the atoms' spin on one Mo and one S, it has 1 S at 1.70 Å, and one S atom has moved 1.2 Å away from it.", "At a charge of +3 it can rearrange, but the best such structure that was found misses being stable by 0.17 eV where it comes nearest: it has 4 S at 1.98 to 2.02 Å.", "The defect's own relaxation in DD-RSH-CAM gained 0.00 eV at +3, 0.00 eV at +2, 0.00 eV at +1, 0.00 eV at 0, 0.01 eV at −1, 0.00 eV at −2 and 0.00 eV at −3.", "At a charge of 0 the defect can capture an electron from the conduction-band bottom, which frees 0.77 eV. The atoms then move, by 1.1 amu^½ Å in mass-weighted distance, and give 0.05 eV to phonons, so the emission peaks at 0.72 eV. They relax too little within the cell for the phonons' energy to be told from noise, but by a classical estimate the band is 0.12 eV wide at half its height at 300 K. As it came, that energy is 57 meV, for a Huang–Rhys factor of 0.9, which is only for information. The two states' parabolas cross 2.6 eV up, which is the classical barrier to capture without light. Any error in DD-RSH-CAM's gap passes into these energies. With so little relaxation the barrier can't be told from noise either. This hybrid's light, as it's calculated here, wasn't checked against measurement.", "The charge 0 is stable by only 0.03 eV, which is within this method's error, so it may not be stable at all.", "The search can miss holes that are trapped on separate anions, and the hybrid was given a further start for them only where its notes say so, on one choice of atoms. So a state with several holes may lie lower than any here, by some tenths of an eV or more, which would move or add levels on the valence band's side."]}, "run_times": ["HSE06 single point, with a search for lower states, in our DFT code, 2 runs (48 to 49 atoms): 47 to 139 s each on 8 vCPUs (AMD EPYC).", "HSE06 relaxation, with a search for lower states, in our DFT code, 8 runs (48 to 49 atoms): 68 to 474 s each on 8 vCPUs (AMD EPYC, Intel Xeon).", "HSE06 band edges of the host in our DFT code (3 atoms): 7 s on 16 vCPUs (AMD EPYC).", "HSE06 relaxation of the host's own cell in our DFT code (3 atoms): 12 s on 8 vCPUs (AMD EPYC).", "HSE06 band edges of the host in our DFT code (3 atoms): 26 s on 8 vCPUs (Intel Xeon).", "DD-RSH-CAM single point, with a search for lower states, in our DFT code, 2 runs (48 to 49 atoms): 62 to 165 s each on 8 vCPUs (AMD EPYC).", "DD-RSH-CAM relaxation, with a search for lower states, in our DFT code, 8 runs (48 to 49 atoms): 103 to 1,302 s each on 8 vCPUs (AMD EPYC, Intel Xeon).", "DD-RSH-CAM band edges of the host in our DFT code (3 atoms): 7 s on 16 vCPUs (AMD EPYC).", "DD-RSH-CAM relaxation of the host's own cell in our DFT code (3 atoms): 15 s on 8 vCPUs (Intel Xeon).", "DD-RSH-CAM band edges of the host in our DFT code (3 atoms): 17 s on 8 vCPUs (Intel Xeon).", "HSE06 single point of a reference in our DFT code (12 atoms): 18 s on 8 vCPUs (AMD EPYC).", "r²SCAN+rVV10 single point, with a search for lower states, in our DFT code, 4 runs (48 to 49 atoms): 67 to 155 s each on 8 vCPUs (AMD EPYC, Intel Xeon).", "r²SCAN+rVV10 single point of a reference in our DFT code (12 atoms): 3 s on 8 vCPUs (AMD EPYC).", "G₀W₀ of the host in our DFT code (3 atoms): 116 s on 16 vCPUs (Intel Xeon).", "G₀W₀ of a doped supercell in our DFT code, 2 runs (49 atoms): 69 to 128 s each on 16 vCPUs (Intel Xeon)."]}